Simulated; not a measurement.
{"formula": "FrMnAlF6", "space_group": "Imma", "property": "electric field gradients and quadrupole couplings", "method": {"name": "r²SCAN+U (U = 1.7 eV on Mn)", "program": "dft", "known_error": "In our tests on 74 crystals, none a known magnet or with a U, 83 quadrupole couplings lay typically 10% from the measured ones, but small ones can be far off, and in four salts with nearly degenerate d orbitals Fe's Mössbauer splittings were mostly 1.6 to 3 times too large."}, "notes": ["The gradients are for atoms at rest. Vzz is the tensor's principal value of largest size. A coupling is the size of eQVzz/h, for the isotope's tabulated quadrupole moment Q (Stone, IAEA, INDC(NDS)-0833, 2021). A site's number counts its element's sites in the structure's order.", "We haven't compared a gradient at Fr with measurement, so the known error doesn't cover it.", "The gradients are those of the magnetic state, whose order, uneven filling of the orbitals or slight distortion can give a site a gradient or an asymmetry that the structure's symmetry forbids. Where it makes a site's atoms differ, the largest is given. An NQR line leaves out the hyperfine field of that order, which would split it.", "The values leave out spin–orbit coupling.", "The remaining notes are on the crystal's structure and ground state.", "Nearly all the compounds of Fr from which the hull is built are copies of like elements' compounds, so a missing competing phase is likelier than usual.", "In our tests on five chlorides and bromides, the gap in r²SCAN with a U was up to 1.5 eV too narrow. We have tested no fluoride, whose gap may be several eV too narrow.", "r²SCAN+U can choose the wrong magnetic order, or give one to a crystal that really has none."], "values": {"sites": {"Fr": {"Vzz_1e21_V_per_m2": -1.05, "asymmetry": 0.66}, "Mn": {"Vzz_1e21_V_per_m2": -3.04, "asymmetry": 0.27, "isotope": "55Mn", "quadrupole_coupling_size_MHz": 24.2, "highest_NQR_line_MHz": 7.17}, "Al": {"Vzz_1e21_V_per_m2": 1.46, "asymmetry": 0.05, "Vzz_axis": "towards a neighbouring F", "isotope": "27Al", "quadrupole_coupling_size_MHz": 5.17, "highest_NQR_line_MHz": 1.55}, "F1": {"Vzz_1e21_V_per_m2": 10.6, "asymmetry": 0.13}, "F2": {"Vzz_1e21_V_per_m2": 4.99, "asymmetry": 0.4}, "F3": {"Vzz_1e21_V_per_m2": 7.43, "asymmetry": 0.33}}}, "structure": {"cell": {"a": 7.165, "b": 7.511, "c": 10.328}, "sites": [["Fr", "4e", 0, 0.25, 0.6152], ["Mn", "4a", 0, 0, 0], ["Al", "4c", 0.25, 0.25, 0.25], ["F", "4e", 0, 0.25, 0.2865], ["F", "4e", 0, 0.25, 0.9139], ["F", "16j", 0.2175, 0.0806, 0.1293]], "relaxed_in": "r²SCAN+U (U = 1.7 eV on Mn)", "starting_structure": "a guess, made by putting other elements into another crystal's structure, with its cell estimated from like compounds, by learned potentials and a fit to DFT's volumes"}, "ground_state": {"method": "r²SCAN+U", "program": "dft", "energy_above_hull_meV_per_atom": 0, "magnetic_order": "antiferromagnetic"}, "notes_on_the_results": {"notes": ["Among the atoms of Al, Vzz lies along 2 different directions.", "By Löwdin's projections, Al's p orbital along the axis of Vzz holds 0.37 electrons, and the two across it 0.38 each on average. These counts move charge from anions to cations, so they compare only between sites with like neighbours, and to about 0.03 electron. In our tests an imbalance of under 0.2 electron followed the gradient poorly."]}, "run_times": {"this_property": ["r²SCAN+U single point with electric field gradients (18 atoms, 144 k-points, spin-polarised): 37 s on 16 vCPUs (Intel Xeon).", "r²SCAN+U single point (18 atoms, 144 k-points, spin-polarised): 43 s on 16 vCPUs (Intel Xeon).", "Together these used 21 vCPU-minutes."]}}